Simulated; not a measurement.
{"material": "amorphous Ge₃₅Te₅₂S₁₃", "family": "selector and phase-change alloys", "design": {"base": "Te", "second": "Ge", "second_percent": 35, "third": "S", "third_percent": 13, "fourth": null, "fourth_percent": 0}, "nominal_atomic_percent": {"Ge": 35.0, "S": 13.0, "Te": 52.0}, "method": "One cell of this glass, which learned potentials quenched from the melt and DFT then relaxed. One cell's values scatter about the glass's. The melts were cooled under a load, which was chosen to bring six trial glasses near their measured densities. So fast a quench leaves more disorder than a real glass has, and the composition may really crystallise or unmix. VASP then calculated the cells in r²SCAN+rVV10 at one k-point, without spin. A cell counts as relaxed if no force is over 0.15 eV/Å. A learned potential proposes how the ions follow a strain or a field, and directions in which it slides are pinned. That can leave one cell's modulus a fifth too high. The moduli are Voigt's averages, an upper bound. Neighbours are counted within 0.4 Å of the sum of their covalent radii but not across four-membered rings, and their means are over the atoms. The mean bond length averages each kind of bond's median. The formation energy is from the elements' crystals and molecules, whose runs had their own cutoff and k-meshes, with no correction. The electrons' responses are plain r²SCAN's. The spectrum is of independent electrons on a finer mesh, with the empty bands raised by HSE06's shift. Tauc's line is fitted where α is 100,000 to 400,000 per cm. The index is at 1550 nm, from that spectrum alone. The index leaves out the defects' absorption, below the Tauc gap or under 0.25 eV in r²SCAN. A nearly gapless cell's index can be a fifth from the others'.", "check_against_measurements": {"summary": "Against measurements on chalcogenide films and glasses, this method's mean error, and its root-mean-square error in a change, were: density 3% low and 4% (32 cases, and 1 with no value); Young's modulus 14% low and 20% (32 cases); index 7% high and 11% (18 cases); dielectric constant κ 4% high and 24% (8 cases, and 2 with no value); Tauc gap 22% low and 29% (27 cases). Over amorphous materials of all sorts, they were 1% high and 2% for 50 bond lengths, and 1% high and 13% for 53 coordination numbers. Between like materials the Tauc gap did no better than predicting no change. There were too few cases to judge dielectric constant κ. No formation energy or thermal conductivity was compared.", "properties": {"density": {"bar": "met", "least_change_taken_as_resolved": "10%"}, "Young's modulus": {"bar": "missed, with an error in a change of 20%, against a bar of 13% and 44% for predicting no change", "least_change_taken_as_resolved": "22%"}, "refractive index": {"bar": "missed, with an error in a change of 11%, against a bar of 3.5% and 22% for predicting no change", "least_change_taken_as_resolved": "13%"}, "mean bond length": {"bar": "missed, with an error in a change of 2.7% among films, against a bar of 2% and 22% for predicting no change", "least_change_taken_as_resolved": "4%"}, "mean coordination number": {"bar": "missed, with an error in a change of 13% (15% among films), against a bar of 10% and 69% for predicting no change", "least_change_taken_as_resolved": "17%"}}, "failed": {"Tauc gap, between like materials": "an error in a change of 29%, against a bar of 9% and 24% for predicting no change"}}, "atoms_in_the_cell": {"Ge": 35, "S": 13, "Te": 52}, "density_g_per_cm3": 5.031, "youngs_modulus_gpa": 22.068, "mean_coordination": 2.64, "mean_bond_length_angstrom": 2.569, "formation_energy_ev_per_atom": -0.009, "refractive_index": 3.784, "tauc_gap_ev": 0.568, "bulk_modulus_gpa": 17.687, "shear_modulus_gpa": 8.54, "hse06_gap_between_levels_at_gamma_ev": 0.267, "failures": ["It gave no response to a field. Its gap in r²SCAN is under 0.25 eV, which is too narrow for a finite field."], "structure_from_the_learned_potential": {"cubic_cell_side_angstrom": 14.657, "positions_angstrom": {"Ge": [[3.771, 0.738, 1.92], [11.136, 5.898, 11.382], [14.527, 7.041, 11.841], [7.365, 6.712, 0.056], [4.704, 12.58, 4.321], [1.698, 11.519, 8.545], [6.968, 13.06, 11.711], [12.365, 1.636, 3.728], [9.679, 9.736, 12.584], [14.22, 3.377, 14.121], [3.553, 3.048, 5.084], [10.459, 12.92, 7.752], [10.533, 8.667, 0.761], [11.814, 5.976, 4.085], [13.215, 12.776, 7.843], [4.209, 12.534, 14.243], [2.506, 8.184, 14.496], [12.552, 6.58, 8.207], [8.108, 11.692, 9.973], [7.585, 5.094, 3.822], [0.066, 4.192, 5.446], [10.909, 13.617, 12.133], [2.732, 0.009, 6.697], [11.017, 3.573, 14.633], [3.874, 5.512, 12.246], [6.216, 4.762, 6.099], [3.536, 4.643, 1.67], [1.585, 5.327, 11.214], [9.493, 5.917, 6.543], [10.38, 0.589, 6.922], [3.397, 13.946, 10.415], [4.064, 6.381, 8.89], [12.296, 13.314, 1.639], [3.096, 1.77, 13.27], [9.994, 1.184, 3.17]], "S": [[5.686, 11.572, 12.719], [1.887, 1.569, 5.281], [13.625, 0.303, 2.427], [12.487, 1.915, 14.014], [11.542, 8.781, 13.387], [8.303, 7.021, 5.023], [8.159, 12.96, 8.181], [4.253, 4.102, 13.93], [10.517, 7.461, 7.774], [4.746, 3.207, 6.945], [10.803, 4.473, 5.503], [3.743, 12.055, 9.266], [1.73, 6.214, 0.637]], "Te": [[7.473, 9.855, 3.299], [8.512, 1.357, 5.275], [14.384, 7.458, 1.887], [9.692, 3.706, 12.265], [7.983, 4.423, 8.02], [12.556, 4.394, 9.524], [9.767, 1.775, 9.176], [8.84, 2.531, 1.311], [4.668, 7.856, 13.089], [1.508, 8.755, 3.582], [9.753, 6.289, 1.413], [8.721, 10.458, 0.258], [9.889, 13.335, 2.509], [12.912, 5.752, 13.548], [2.174, 13.606, 12.663], [14.443, 12.192, 10.141], [4.442, 10.399, 5.69], [7.289, 10.725, 5.922], [2.147, 1.056, 8.979], [3.231, 8.517, 10.168], [1.734, 2.063, 0.995], [10.602, 11.303, 5.66], [1.102, 12.636, 6.235], [12.738, 12.742, 13.754], [12.073, 9.249, 2.881], [1.792, 5.104, 8.646], [5.269, 2.431, 3.19], [13.797, 11.391, 2.536], [5.667, 5.043, 10.455], [8.684, 14.265, 13.284], [5.74, 6.455, 2.266], [5.263, 7.143, 6.78], [2.61, 13.336, 2.981], [8.131, 7.934, 11.465], [5.734, 0.387, 10.591], [12.841, 1.212, 6.24], [11.968, 0.648, 10.436], [0.797, 2.895, 11.779], [6.499, 12.319, 2.408], [5.241, 14.366, 6.15], [10.653, 11.355, 10.632], [2.396, 5.262, 4.483], [5.467, 0.269, 0.03], [12.849, 10.251, 6.904], [3.005, 10.042, 1.596], [1.799, 9.052, 7.796], [7.166, 4.208, 13.454], [13.37, 3.966, 2.968], [13.87, 6.768, 5.903], [7.381, 9.336, 9.175], [0.666, 9.232, 12.996], [13.367, 8.399, 9.904]]}}, "structure_relaxed_by_dft": {"cubic_cell_side_angstrom": 14.685, "positions_angstrom": {"Ge": [[3.715, 0.8, 1.862], [11.164, 6.02, 11.492], [14.566, 7.095, 11.864], [7.297, 6.963, 0.245], [4.579, 12.517, 4.201], [1.71, 11.431, 8.564], [6.959, 13.067, 11.679], [12.368, 1.674, 3.719], [9.702, 9.764, 12.472], [14.152, 3.416, 14.0], [3.512, 3.04, 5.139], [10.361, 12.92, 7.823], [10.582, 8.879, 0.706], [11.829, 6.003, 4.176], [13.343, 12.845, 7.77], [4.201, 12.599, 14.283], [2.568, 8.258, 14.481], [12.573, 6.646, 8.268], [8.046, 11.717, 9.902], [7.55, 4.999, 3.849], [0.013, 4.242, 5.592], [10.998, 13.563, 12.122], [2.678, 14.655, 6.647], [11.005, 3.615, 0.153], [3.879, 5.472, 12.375], [6.228, 4.673, 6.162], [3.521, 4.638, 1.73], [1.603, 5.369, 11.246], [9.539, 5.817, 6.598], [10.447, 0.578, 6.978], [3.387, 13.947, 10.378], [4.126, 6.305, 8.977], [12.393, 13.361, 1.646], [3.157, 1.737, 13.17], [10.016, 1.108, 3.214]], "S": [[5.692, 11.616, 12.773], [1.824, 1.574, 5.276], [13.585, 0.487, 2.235], [12.391, 2.014, 13.842], [11.575, 8.848, 13.36], [8.353, 6.899, 5.048], [8.059, 13.009, 8.11], [4.402, 4.118, 14.085], [10.52, 7.457, 7.768], [4.742, 3.134, 6.994], [10.945, 4.407, 5.623], [3.759, 12.04, 9.257], [1.772, 6.316, 0.632]], "Te": [[7.519, 9.924, 3.169], [8.561, 1.31, 5.337], [14.505, 7.554, 1.916], [9.706, 3.872, 12.487], [8.029, 4.292, 8.08], [12.571, 4.491, 9.655], [9.878, 1.755, 9.257], [8.842, 2.316, 1.279], [4.756, 7.828, 13.113], [1.675, 8.784, 3.555], [9.771, 6.519, 1.435], [8.743, 10.624, 0.088], [10.028, 13.257, 2.613], [12.947, 5.878, 13.669], [2.156, 13.673, 12.653], [14.526, 12.312, 10.129], [4.291, 10.276, 5.513], [7.056, 10.535, 5.806], [2.137, 1.036, 8.942], [3.3, 8.442, 10.276], [1.696, 2.049, 0.791], [10.61, 11.211, 5.824], [1.066, 12.575, 6.226], [12.75, 12.622, 13.83], [12.086, 9.437, 2.851], [1.806, 5.118, 8.649], [5.218, 2.462, 3.204], [13.958, 11.43, 2.466], [5.659, 4.902, 10.576], [8.73, 14.326, 13.156], [5.663, 6.463, 2.444], [5.414, 7.098, 6.925], [2.504, 13.427, 2.885], [8.229, 7.859, 11.372], [5.703, 0.387, 10.601], [12.905, 1.057, 6.199], [12.11, 0.595, 10.483], [0.774, 2.885, 11.739], [6.506, 12.406, 2.39], [5.175, 14.247, 6.072], [10.635, 11.425, 10.479], [2.352, 5.278, 4.635], [5.47, 0.29, 0.018], [12.942, 10.256, 6.96], [3.049, 10.161, 1.494], [1.792, 8.93, 7.902], [7.226, 4.425, 13.725], [13.446, 4.027, 3.06], [13.926, 6.856, 5.984], [7.344, 9.325, 9.147], [0.713, 9.308, 13.023], [13.321, 8.481, 9.975]]}}, "run_times": ["melt and quench on a learned NEP in LAMMPS, and an anneal on PET-MAD-S 1.6, 6 runs (100 atoms): 744 to 1,467 s each on 4 vCPUs (AMD EPYC, Intel Xeon).", "r²SCAN+rVV10 relaxation in VASP, 6 runs (100 atoms): 514 to 2,162 s each on 16 vCPUs (AMD EPYC, Intel Xeon).", "r²SCAN response to a field in VASP, 3 runs (100 atoms): 1,830 to 5,834 s each on 16 vCPUs (AMD EPYC, Intel Xeon).", "r²SCAN+rVV10 force constants in VASP, 2 runs (100 atoms): 549 to 939 s each on 16 vCPUs (AMD EPYC, Intel Xeon).", "r²SCAN+rVV10 elastic constants in VASP, 6 runs (100 atoms): 1,217 to 2,136 s each on 16 vCPUs (AMD EPYC, Intel Xeon).", "HSE06 levels in VASP, 4 runs (100 atoms): 213 to 440 s each on 16 vCPUs (AMD EPYC, Intel Xeon).", "r²SCAN optical spectrum in VASP, 4 runs (100 atoms): 920 to 1,282 s each on 16 vCPUs (AMD EPYC).", "r²SCAN response to a field in VASP, with no result: 215 s on 16 vCPUs (AMD EPYC)."]}